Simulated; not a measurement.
{"formula": "LiFeAs2O7", "space_group": "C2", "property": "electronic permittivity and Born charges", "method": {"name": "HSE06 perturbation theory, with the ions held, on the structure from r²SCAN+U (U = 2.5 eV on Fe), in its magnetic order", "program": "dft", "known_error": "In our tests of HSE06 on 15 magnetic insulators, beside four in which it gave no value or didn't finish, the electronic permittivity was typically 6% from the measured one, and no crystal's mean error was much over 10%, except in two compounds of Eu, whose values were 20 and 51% too high."}, "notes": ["The indices and the reflectance, at normal incidence, hold well below the gap and above the vibrations, and the polarisability is by Clausius and Mossotti's relation. A single permittivity is a mean over directions, and the single index and the reflectance follow from the mean electronic permittivity. The principal indices are listed lowest first, and the birefringence is their spread.", "Tensors have x along a and y in the plane of a and b, and a Born tensor is that of the atom at its site's listed position, with a row for each direction of the field. An element's sites are numbered in the structure's order.", "The structure's stability wasn't tested in HSE06.", "The remaining notes are on the crystal's structure and ground state.", "In our tests on oxides, the gap in r²SCAN with a U missed measured ones by 0.5 eV on average, and was about as often too wide as too narrow.", "r²SCAN+U can choose the wrong magnetic order, or give one to a crystal that really has none."], "values": {"electronic_permittivity": 3.48, "refractive_index": 1.86, "principal_refractive_indices": [1.852, 1.859, 1.883], "birefringence": 0.032, "reflectance_below_the_gap": 0.091, "electronic_polarisability_Å3_per_formula_unit": 13.9, "electronic_permittivity_tensor": [[3.43, 0, 0], [0, 3.46, 0], [0, 0, 3.55]], "born_charges_e": [{"site": "Li", "mean": 1.21, "tensor": [[1.15, 0, 0.11], [0, 1.32, 0], [0.15, 0, 1.16]]}, {"site": "Fe", "mean": 4.08, "tensor": [[3.81, 0, 0.28], [0, 4.05, 0], [-0.01, 0, 4.36]]}, {"site": "As", "mean": 4.07, "tensor": [[4.41, -0.26, -0.22], [-0.52, 3.84, -0.54], [0, -0.36, 3.96]]}, {"site": "O1", "mean": -1.97, "tensor": [[-3.47, 0, 0.66], [0, -1.15, 0], [0.68, 0, -1.28]]}, {"site": "O2", "mean": -1.91, "tensor": [[-1.65, -0.16, -0.6], [-0.26, -1.6, -0.5], [-0.55, -0.4, -2.46]]}, {"site": "O3", "mean": -2.0, "tensor": [[-1.36, 0.54, -0.32], [0.58, -2.75, 1.02], [-0.38, 1.08, -1.88]]}, {"site": "O4", "mean": -1.83, "tensor": [[-2.15, -0.45, 0.61], [-0.42, -1.6, 0.45], [0.52, 0.45, -1.74]]}]}, "structure": {"cell": {"a": 6.698, "b": 8.316, "c": 4.759, "beta": 104.14}, "sites": [["Li", "2a", 0, 0, 0], ["Fe", "2a", 0, 0.6231, 0], ["As", "4c", 0.2164, 0.2864, 0.4078], ["O", "2b", 0, 0.2065, 0.5], ["O", "4c", 0.1073, 0.8063, 0.2759], ["O", "4c", 0.169, 0.4666, 0.2564], ["O", "4c", 0.251, 0.6429, 0.8251]], "relaxed_in": "r²SCAN+U (U = 2.5 eV on Fe)", "starting_structure": "a calculated one from the Materials Project"}, "ground_state": {"method": "r²SCAN+U", "program": "dft", "energy_above_hull_meV_per_atom": 0, "magnetic_order": "antiferromagnetic"}, "run_times": {"this_property": ["HSE06 single point (22 atoms, 12 k-points, spin-polarised): 25 s on 16 vCPUs (AMD EPYC).", "HSE06 DFPT permittivity and Born charges with their ground state (22 atoms, 12 k-points, further k-points of its own for the field's response, spin-polarised): 3.5 min on 16 vCPUs (AMD EPYC).", "Together these used 63 vCPU-minutes."]}}